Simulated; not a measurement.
{"formula": "BiMgSc2O6", "space_group": "R3", "property": "altermagnetism and spin splitting", "method": {"name": "r²SCAN", "program": "dft", "known_error": "Its classing of a given order agreed with a second analysis for all 137 antiferromagnets in our tests, so it is as sure as the calculated order and structure."}, "notes": ["The values leave out spin–orbit coupling.", "The remaining notes are on the crystal's structure and ground state.", "r²SCAN can choose the wrong magnetic order, or give one to a crystal that really has none."], "caution": "The crystal's structure or ground state is in some doubt; see the notes after the results.", "values": {"is_altermagnet": false, "largest_spin_moment_within_a_sphere_μB": 0.17}, "structure": {"cell": {"a": 5.435, "c": 14.383}, "sites": [["Bi", "3a", 0, 0, 0], ["Mg", "3a", 0, 0, 0.4944], ["Sc", "3a", 0, 0, 0.2809], ["Sc", "3a", 0, 0, 0.7875], ["O", "9b", 0.008, 0.7019, 0.8868], ["O", "9b", 0.0313, 0.395, 0.055]], "relaxed_in": "r²SCAN", "starting_structure": "a calculated one from the Alexandria database"}, "ground_state": {"method": "r²SCAN", "program": "dft", "energy_above_hull_meV_per_atom": 98, "magnetic_order": "antiferromagnetic"}, "notes_on_the_results": {"notes": ["In the calculated order, spins are parallel out to 3.58 Å, and opposed in all of the Bi–O2 pairs at 4.41 Å and in none at 4.67 Å. An element's sites are numbered as they come in the structure. The real crystal's pattern can be another.", "It isn't an altermagnet, since a translation takes one spin's atoms to the other's, which makes the two spins' bands the same at every k-point. None of the orders that were searched is one.", "The remaining notes are on the crystal's structure and ground state.", "Where a spin is spread over several atoms, as here, the gap in r²SCAN was typically about half of HSE06's in our tests.", "By the formula's charges, its Bi has a partly filled s shell, so in the real crystal those ions may split into two valences, and have no moments. In our tests the lowest forms of BaBiO₃, SrBiO₃ and BiO₂ had two Bi sites and no moments."]}}